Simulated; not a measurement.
{"material": "amorphous Si₁₅Sb₁₃Se₄₃.₂Te₂₈.₈", "family": "chalcogenide glasses", "design": {"Ge": 0, "As": 0, "Sb": 13, "Si": 15, "Ga": 0, "chalcogens": {"Se": 60, "Te": 40}}, "nominal_atomic_percent": {"Si": 15, "Sb": 13, "Se": 43.2, "Te": 28.8}, "method": "One small cell of this glass, which a learned potential quenched from the melt. r²SCAN-D3 in the DFT code relaxed the atoms without spin, in a cell whose volume the potential had set, and HSE06 was run on the result. A gap lies between a cell's highest filled and lowest empty levels at Γ. The gap without tail states leaves about four orbitals per hundred atoms out of each band. The formation energy is from the elements' crystals, with no correction. The quench is many orders of magnitude faster than any real melt's, and the glass has no hydrogen or pores, so a deposited film may be denser or lighter. This composition may crystallise or unmix when it is really melted. In tests r²SCAN-D3 lowered the potential's resting cells by 20 to 75 meV/atom, so the potential's structures are approximate. No glass with Sb and without Ge was compared with measurements. In such selenides this potential has given Sb four Se at 2.72 Å, where measured Ge–Ga–Sb–Se glasses have three at 2.58 Å, so this network may be its artefact.", "check_against_measurements": "None of these values has been checked against measurements.", "atoms_in_the_cell": {"Sb": 10, "Se": 34, "Si": 12, "Te": 23}, "shows_crystalline_order": false, "formation_energy_ev_per_atom": -0.174, "relaxation": {"converged": true, "steps": 14, "energy_change_ev": -2.201, "largest_force_left_ev_per_angstrom": 0.055}, "structure_from_the_learned_potential": {"cubic_cell_side_angstrom": 13.853, "positions_angstrom": {"Sb": [[4.051, 2.961, 13.086], [9.549, 8.104, 0.376], [8.14, 4.991, 10.508], [2.78, 8.149, 7.104], [2.735, 2.901, 9.541], [13.374, 9.204, 13.815], [13.61, 2.731, 12.336], [8.592, 12.759, 11.943], [10.739, 6.75, 5.562], [9.872, 11.39, 3.987]], "Se": [[13.348, 1.225, 0.731], [7.244, 1.4, 6.933], [11.372, 12.522, 2.192], [11.131, 12.411, 8.837], [12.251, 8.934, 9.519], [3.202, 5.624, 2.783], [9.4, 0.951, 13.411], [10.435, 2.444, 2.724], [13.414, 0.9, 4.295], [8.001, 4.425, 13.099], [8.184, 2.441, 10.13], [4.054, 13.842, 6.277], [7.677, 10.085, 10.229], [4.265, 6.712, 8.733], [2.177, 7.869, 11.529], [3.862, 10.334, 9.434], [11.811, 1.476, 10.709], [4.525, 4.283, 10.924], [4.487, 3.556, 5.536], [5.646, 13.342, 9.753], [0.141, 12.084, 10.824], [8.621, 7.414, 3.831], [9.062, 6.066, 1.994], [10.724, 5.159, 10.027], [1.567, 4.629, 13.562], [13.486, 4.472, 2.906], [12.961, 6.356, 7.348], [11.637, 8.685, 1.83], [2.656, 2.153, 2.461], [1.355, 7.866, 1.301], [9.934, 13.635, 5.266], [5.973, 1.094, 12.847], [6.709, 11.385, 7.007], [11.72, 4.211, 13.483]], "Si": [[1.661, 4.154, 1.91], [4.19, 3.646, 3.275], [6.012, 11.144, 9.18], [4.134, 8.26, 10.392], [5.944, 13.469, 7.5], [12.0, 11.016, 10.428], [5.531, 1.518, 5.436], [2.907, 8.456, 13.626], [12.876, 13.682, 9.624], [11.287, 0.478, 3.58], [12.289, 3.063, 1.506], [7.867, 2.271, 12.379]], "Te": [[6.888, 11.915, 0.195], [4.903, 8.14, 5.242], [3.219, 10.986, 13.752], [10.737, 11.04, 12.605], [6.42, 0.838, 3.16], [13.834, 9.616, 4.112], [6.499, 3.436, 2.296], [11.699, 10.04, 5.753], [7.483, 5.586, 7.253], [8.974, 7.885, 7.465], [12.75, 2.163, 6.427], [9.594, 4.184, 6.167], [7.676, 9.805, 1.798], [4.079, 10.271, 3.761], [0.667, 0.622, 7.883], [1.955, 11.157, 5.298], [0.722, 11.633, 0.85], [0.5, 4.452, 9.988], [4.958, 7.084, 0.317], [1.182, 6.024, 6.006], [11.424, 7.231, 11.336], [6.202, 8.218, 11.884], [2.377, 1.071, 11.7]]}}, "structure_relaxed_by_dft": {"cubic_cell_side_angstrom": 13.853, "positions_angstrom": {"Sb": [[3.759, 2.908, 13.032], [9.36, 8.398, 0.326], [7.852, 5.149, 10.563], [2.949, 8.028, 6.953], [2.593, 3.191, 9.353], [13.158, 9.556, 13.758], [13.3, 2.745, 12.26], [8.285, 13.012, 12.231], [10.823, 6.536, 5.226], [10.133, 11.322, 4.519]], "Se": [[13.469, 1.331, 0.665], [7.218, 1.464, 6.896], [11.352, 12.367, 2.478], [10.831, 12.29, 8.906], [11.927, 8.881, 9.739], [3.037, 5.788, 3.04], [9.299, 1.149, 13.548], [10.582, 2.287, 2.95], [13.739, 0.549, 4.207], [7.459, 4.502, 13.115], [8.138, 2.627, 10.165], [4.125, 13.818, 6.235], [7.817, 9.672, 9.823], [4.452, 6.643, 8.621], [2.326, 7.917, 11.311], [4.096, 10.292, 9.252], [11.578, 1.352, 10.753], [4.295, 4.361, 10.954], [4.478, 3.623, 5.671], [5.947, 13.134, 9.568], [13.763, 11.95, 10.813], [8.765, 7.508, 3.924], [8.756, 6.325, 1.874], [10.521, 5.257, 10.377], [1.679, 4.618, 13.597], [13.442, 4.466, 2.941], [13.452, 5.702, 7.645], [11.564, 8.65, 1.719], [2.717, 2.318, 2.539], [1.002, 7.745, 0.77], [10.24, 13.708, 5.617], [5.915, 0.978, 12.589], [6.89, 11.361, 6.691], [11.384, 4.13, 13.63]], "Si": [[1.637, 4.263, 1.965], [4.183, 3.846, 3.408], [6.283, 10.947, 8.888], [4.313, 8.257, 10.26], [6.095, 13.394, 7.347], [11.672, 10.992, 10.591], [5.499, 1.604, 5.412], [2.785, 8.52, 13.474], [12.625, 13.577, 9.637], [11.506, 0.379, 3.815], [12.269, 3.037, 1.544], [7.707, 2.347, 12.422]], "Te": [[6.608, 11.925, 0.405], [5.157, 8.065, 5.253], [2.944, 11.085, 13.574], [10.555, 11.242, 12.841], [6.123, 0.998, 3.052], [0.242, 9.471, 4.155], [6.494, 3.644, 2.424], [12.184, 9.866, 6.036], [7.682, 5.505, 7.231], [9.407, 7.711, 7.341], [13.66, 2.146, 6.185], [9.524, 4.046, 5.785], [7.884, 10.175, 2.064], [4.057, 9.901, 3.443], [0.639, 0.259, 8.008], [2.267, 11.253, 4.97], [0.722, 11.603, 1.241], [0.397, 4.9, 9.971], [4.865, 7.402, 0.394], [1.483, 5.768, 5.934], [11.531, 7.171, 11.651], [6.277, 8.369, 11.919], [2.173, 1.203, 11.326]]}}, "run_times": ["a learned potential's quench at 0.5 K/ps in LAMMPS, 4 melts to a run, 4 runs (399 to 400 atoms): 7,233 to 7,275 s each on 4 vCPUs (AMD EPYC).", "a learned potential's quench of 6 small cells in LAMMPS (79 atoms): 258 s on 4 vCPUs (AMD EPYC).", "r²SCAN-D3 relaxation, 6 runs (79 to 82 atoms): 174 to 587 s each on 16 vCPUs (AMD EPYC).", "r²SCAN-D3 single point, 6 runs (79 to 82 atoms): 8 to 16 s each on 16 vCPUs (AMD EPYC).", "HSE06 single point, 6 runs (79 to 82 atoms): 34 to 53 s each on 16 vCPUs (AMD EPYC, Intel Xeon)."]}